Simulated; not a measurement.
{"formula": "Ir4Si5", "space_group": "P2_1/m", "property": "Seebeck coefficient against doping and temperature", "of": {"carriers": "electrons"}, "method": {"name": "Boltzmann equation at a constant relaxation time, on HSE06's bands with spin–orbit coupling, as our own script fitted them to its levels and r²SCAN's", "program": "The DFT code and BoltzTraP2 26.3.1", "known_error": "In our tests on five undoped semimetals at 300 K, it had the wrong sign in two, and missed the measured coefficients by 8 to 79 μV/K, while it gave another, Fe₂VAl, a false gap of about 1 eV. In later tests with the DFT code on ScAs and WSi₂, whose bands overlap by over 1 eV, it had the right signs, and missed their small coefficients by up to 7 μV/K. Our only test on a doped crystal whose bands overlap by over 0.1 eV in r²SCAN was Cu₃SbSe₄, which is really a semiconductor, and there it missed measured coefficients by up to 370 μV/K. Our checks add no k-points between the lines that a note describes, so a value can occasionally be off by several times what they show, above all where many bands cross near an edge, as in a supercell."}, "notes": ["Each mass is that of one parabolic band with as many electrons and the same conductivity or Seebeck coefficient. Those are of the electrons alone, and count the undoped crystal's own among them. The Seebeck mass is null where no such band was found.", "The values without an axis are for grains of all orientations side by side. In so low a symmetry the axes are the conductivity's principal ones, which are found anew at each doping and temperature.", "While one sign of carrier conducts, the coefficient depends on how the relaxation time changes with energy, and not on its length. The second set of values has scattering in proportion to the density of states, which in doped crystals missed measurements by more, nearly always falling short, and sometimes had the wrong sign. Among undoped semimetals it had the measured sign in CoSi, NbP, NbAs, TaAs and ScAs, but on r²SCAN's bands not in Fe₂VAl.", "The highest power factor is sought among the dopings of 10¹⁷ to 10²¹ per cm³ that give the coefficient the carriers' own sign, and leave the Fermi level within 0.5 eV of the overlap.", "Doping only moves the Fermi level in the static crystal's bands, which is crude at 10²¹ per cm³. Phonon drag and polarons are left out, and whether the crystal can be so doped or so heated isn't calculated."], "caution": "Some of these results are doubtful; see the notes after them.", "structure": {"cell": {"a": 5.912, "b": 3.622, "c": 12.376, "beta": 100.14}, "sites": [["Ir", "2e", 0.1043, 0.25, 0.2733], ["Ir", "2e", 0.2177, 0.25, 0.0489], ["Ir", "2e", 0.2948, 0.25, 0.7306], ["Ir", "2e", 0.2995, 0.25, 0.5009], ["Si", "2e", 0.0296, 0.25, 0.8583], ["Si", "2e", 0.4677, 0.25, 0.2246], ["Si", "2e", 0.4944, 0.25, 0.922], ["Si", "2e", 0.6438, 0.25, 0.6371], ["Si", "2e", 0.8917, 0.25, 0.4256]], "relaxed_in": "r²SCAN", "starting_structure": "a calculated one from the Materials Project"}, "values": {"net_doping_per_cm3": [1e+18, 1e+19, 1e+20, 1e+21], "seebeck_coefficient_microvolt_per_K": {"300 K": [-1, -1, -1, 0], "600 K": [null, null, -2, -1], "900 K": [null, null, null, -1]}, "seebeck_coefficient_with_scattering_by_density_of_states_microvolt_per_K": {"300 K": [-7, -7, -7, -4], "600 K": [-17, -17, -16, -8], "900 K": [null, null, null, -14]}, "seebeck_coefficient_by_axis_microvolt_per_K": {"best conducting": {"300 K": [0, 0, 0, 0], "600 K": [0, 0, 0, 1], "900 K": [0, 0, 0, 1]}, "second": {"300 K": [null, null, null, null], "600 K": [null, null, null, null], "900 K": [null, null, null, null]}, "third": {"300 K": [null, null, null, null], "600 K": [null, null, null, null], "900 K": [null, null, null, null]}}, "conductivity_over_relaxation_time_1e18_per_ohm_m_s": {"300 K": [null, null, null, null], "600 K": [null, null, null, null], "900 K": [null, null, null, null]}, "conductivity_over_relaxation_time_by_axis_1e18_per_ohm_m_s": {"best conducting": {"300 K": [590, 590, 590, 590], "600 K": [590, 590, 590, 590], "900 K": [590, 590, 590, 590]}, "second": {"300 K": [null, null, null, null], "600 K": [null, null, null, null], "900 K": [null, null, null, null]}, "third": {"300 K": [null, null, null, null], "600 K": [null, null, null, null], "900 K": [null, null, null, null]}}, "undoped_seebeck_coefficient_microvolt_per_K": {"300 K": -1, "600 K": null, "900 K": null}, "undoped_seebeck_coefficient_with_scattering_by_density_of_states_microvolt_per_K": {"300 K": -7, "600 K": -17, "900 K": null}, "undoped_seebeck_coefficient_by_axis_microvolt_per_K": {"best conducting": {"300 K": 0, "600 K": 0, "900 K": 0}, "second": {"300 K": null, "600 K": null, "900 K": null}, "third": {"300 K": null, "600 K": null, "900 K": null}}, "undoped_conductivity_over_relaxation_time_1e18_per_ohm_m_s": {"300 K": null, "600 K": null, "900 K": null}, "undoped_conductivity_over_relaxation_time_by_axis_1e18_per_ohm_m_s": {"best conducting": {"300 K": 590, "600 K": 590, "900 K": 590}, "second": {"300 K": null, "600 K": null, "900 K": null}, "third": {"300 K": null, "600 K": null, "900 K": null}}, "undoped_carriers_of_each_sign_per_cm3": {"300 K": 5.5e+21, "600 K": 5.5e+21, "900 K": 5.5e+21}, "fermi_level_above_the_conduction_band_bottom_eV": {"300 K": [1.34, 1.34, 1.35, 1.47], "600 K": [1.34, 1.34, 1.35, 1.47], "900 K": [1.35, 1.35, 1.36, 1.47]}, "conductivity_mass_in_electron_masses": {"300 K": [null, null, null, null], "600 K": [null, null, null, null], "900 K": [null, null, null, null]}, "seebeck_mass_in_electron_masses": {"300 K": [null, null, null, null], "600 K": [null, null, null, null], "900 K": [null, null, null, null]}, "highest_power_factor_over_relaxation_time_1e10_W_per_m_K2_s": {"300 K": null, "600 K": null, "900 K": null}, "doping_at_that_power_factor_per_cm3": {"300 K": null, "600 K": null, "900 K": null}, "seebeck_coefficient_at_that_power_factor_microvolt_per_K": {"300 K": null, "600 K": null, "900 K": null}, "overlap_of_these_bands_eV": 3.23}, "ground_state": {"method": "r²SCAN", "program": "dft", "energy_above_hull_meV_per_atom": 0, "magnetic_order": "none"}, "notes_on_the_results": {"notes": ["The bands are r²SCAN's, corrected by a fit to HSE06's own levels at 50 k-points. Near the edges the fit misses a point that is left out of it by about 9 meV, on average.", "The bands have an overlap of 3.23 eV. A narrow gap or an overlap can change much with the method, and these results with it. HSE06 was made self-consistent on a thin k-mesh, which can widen a narrow gap by about 0.05 eV.", "The sums count the calculated bands' states within 1.2 eV of the band edges, with BoltzTraP2's limit on the Fermi function's argument (fd._FD_XMAX) set to 60. For the second set, our script finds the mean squared velocity at each energy in bins of 0.005 meV, on up to eight randomly shifted k-meshes.", "BoltzTraP2 interpolated the bands from 6,107 k-points that symmetry leaves distinct, and misses further points in and around the overlap by about 6 meV. The crystal's lattice planes lie up to 12.2 Å apart, so each k-point near a band edge was put on a line of 16 across the zone, at right angles to those planes. As a check, the sums were repeated with lines of half as many, and with a Fourier series that is smoother from one line to the next, and on a coarser mesh of the interpolated bands, each time with other random shifts. That changes the given tables of Seebeck coefficients and conductivities by 5% or less, with a coefficient's size taken as at least 86 μV/K and at most 500. Any that it changes by over 5%, or doesn't give, is null, as is an axis's coefficient wherever its conductivity is. So is any mass or power factor that rests on one, or itself changes by over 10%, or whose best doping isn't settled.", "If the real crystal has a gap, even HSE06 may leave it too narrow or closed, since the structure was relaxed without one, which can move the bonds that set it.", "The undoped crystal's own electrons and holes change the coefficient by 10 μV/K or more up to 10²¹ per cm³ at 300 K, up to 10²¹ at 600 K and up to 10²¹ at 900 K, and the second set's often at heavier doping and lower temperature too. Those values hang on the overlap, and on giving electrons and holes the same relaxation time.", "The undoped values hang on the overlap, and the coefficient above all on the assumption that electrons and holes have the same relaxation time.", "The remaining notes are on the crystal's structure and ground state.", "Learned potentials relaxed some other structures of this formula and put them higher, and DFT didn't calculate them, so one may still be lower."]}, "run_times": {"this_property": ["r²SCAN+SOC single point with band energies, 81 runs (18 atoms, 216 k-points): from 34 s (bands at 8 k-points) to 5.9 min (bands at 83 k-points) on 16 vCPUs, summing to 3.6 h.", "Gaussian-process model of a hybrid's correction to the bands, 4 runs: 1 to 2 s each on 4 vCPUs (AMD EPYC), summing to 7 s.", "HSE06+SOC single point with band energies, 4 runs (18 atoms, 18 k-points, light settings): from 8.7 min (bands at 9 k-points) to 16 min (bands at 12 k-points) on 32 vCPUs (AMD EPYC), summing to 46 min.", "BoltzTraP2, band interpolation and Boltzmann transport, 4 runs (18 atoms, 27 bands): from 2.9 min (3,063 irreducible k-points) to 11 min (6,107 irreducible k-points) on 16 vCPUs (AMD EPYC), summing to 31 min.", "Together these used 90 vCPU-hours."]}}